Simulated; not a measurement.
{"material": "amorphous SiO₂/largely crystalline HfO₂ with an oxide layer of 75% Ta and 25% Gd", "family": "dipole layers between amorphous silica and largely crystalline hafnia", "design": {"dopant": "Gd", "codopant": "Ta", "share": 75}, "added_cations_1e14_per_cm2": {"Gd": 1.81, "Ta": 5.44}, "method": "Learned potentials made this structure. NEP89 quenched the two films, and PET-MAD relaxed them, and then, with every mass set to 25 u, melted the middle of the stack at 5000 K, held it at 3200 K for 4.5 ps, cooled it to 1400 K in 9 ps and then to 100 K, and relaxed it. r²SCAN in VASP at 420 eV (PAW, Γ point, dipole correction) then relaxed it for up to 12 steps, towards 0.12 eV/Å. Atoms tagged 0 stayed where the potentials put them, and those tagged 2 moved as one body. A threshold shift is the vacuum step of a blank, which is the same stack with a layer of HfO₂, less this stack's. The learned potential is poor for open 4f shells, so it melted Y in place of Gd, and only the DFT relaxation tells the two apart. There Gd is trivalent, with its 4f electrons held in the core, so their levels are left out of the gap. Our DFT code has no PAW file of Eu, Gd or Yb with 4f in the core, so VASP calculated these cells. The undoped ones are our DFT code's.", "check_against_measurements": "This method missed its check: for six elements, differences between mean shifts were 0.32 V off, where 0.25 was allowed and predicting no change gives 0.44. That supports a large change's direction, and not its size. The other quantities are unchecked. Measured with Gd alone, in other stacks: about −0.35 V from a cap of unknown dose, though +0.11 V without the gate's silicon overlayer (Caraveo-Frescas et al., Applied Physics Letters, 2012).", "limits": "There is no silicon channel, gate metal or fixed charge, and the layer was put at the interface by hand. The potentials have no explicit long-range electrostatics. PET-MAD's energies favour large dipoles more than r²SCAN's do, so it probably exaggerates differences between layers. The slab's free faces can set its gap. The melt's height is fixed by an assumed volume for each oxide, which the added thickness mostly repeats.", "note": "This is one small glass. Its step scatters from glass to glass by 0.6 to 1.2 V, depending on the layer, so only the mean of many is a prediction. A state's shares are of its weight inside VASP's PAW spheres, and another division would give other shares.", "zero_of_the_shifts": "The blank only adds HfO₂ to HfO₂, which should shift nothing, yet its vacuum step lies 0.26 ± 0.05 V from that of the stack with no layer, for an unknown cause. So the zero of these shifts is unsure by about that much, and those from the blank were mostly more negative than the measured ones. This layer's mean shift is negative from the blank and positive from the stack with no layer, so the calculation doesn't show which way it moves a threshold.", "threshold_shift_of_all_cells_V": {"mean": -0.2, "standard_error": 0.069, "cells": 125, "mean_from_the_stack_with_no_layer": 0.067}, "r2SCAN": {"vacuum_step_hafnia_less_silica_eV": -0.377, "slab_gap_eV": 4.086, "highest_filled_state_shares": {"Si": 0.0, "O": 0.93, "Hf": 0.05, "Ta": 0.01, "Gd": 0.01}, "lowest_empty_state_shares": {"Si": 0.0, "O": 0.14, "Hf": 0.21, "Ta": 0.64, "Gd": 0.01}, "threshold_shift_V": -1.223, "largest_force_left_eV_per_angstrom": 0.153, "dopants": {"Gd": {"effective_coordination_number": 4.93, "oxygen_bond_angstrom": 2.255, "share_of_its_oxygens_on_Si": 0.1, "share_of_its_oxygens_on_Hf": 0.2}, "Ta": {"effective_coordination_number": 4.73, "oxygen_bond_angstrom": 1.922, "share_of_its_oxygens_on_Si": 0.07, "share_of_its_oxygens_on_Hf": 0.64}}, "Si_O_Si_bridges": 47, "oxygens_on_one_Si": 2, "O_O_bonds": 0}, "structure_from_the_learned_potentials": {"cell_angstrom": [10.5, 10.5, 30.0], "elements": "Si Si Si Si O Si O O O O O O O O Si O Si O O O O Si Si O Si O Si Si O Si O Si O O Si O O Si Si O Si O O O Si O Si O O O O O O O O Si O O O Si O O O O O O Si O O O Si O O O O Hf Hf Hf O O Hf O Hf O Hf O O Hf O O Hf Hf O O Hf Hf O O Hf Hf O O O O Hf O O Hf O Hf O O Hf O O O O O O O Hf O O O O Hf Hf O O O O O Hf Hf O O O O O O O O Hf Hf O O O Ta Ta O O O Ta O O O Ta O O O Gd Ta O Ta O Gd O O O O", "tags": "10110101010010101001100110010000001010010001110011011111001011010101111012222222211112211112212111111122111221212121221211121121221112221212222211111111111111111111111111", "positions_angstrom": [[3.691, 0.168, 11.806], [0.029, 0.477, 6.425], [5.891, 1.896, 11.911], [1.357, 1.093, 10.06], [0.359, 4.674, 5.786], [9.548, 2.615, 11.127], [9.82, 3.483, 7.808], [9.267, 1.212, 11.871], [0.684, 6.24, 7.996], [6.858, 0.561, 11.774], [0.181, 1.954, 5.774], [3.672, 9.9, 8.077], [10.055, 7.647, 10.18], [10.15, 7.222, 5.797], [4.694, 3.828, 9.759], [7.643, 7.976, 5.875], [10.277, 6.244, 9.332], [6.54, 6.491, 7.673], [8.519, 3.264, 5.505], [4.542, 10.256, 10.476], [1.025, 8.334, 12.32], [5.299, 6.483, 8.685], [2.772, 0.63, 7.476], [4.112, 4.561, 13.313], [8.321, 10.456, 11.465], [7.267, 3.893, 7.727], [9.726, 9.904, 8.946], [3.113, 5.011, 12.14], [4.418, 3.445, 8.177], [9.18, 8.419, 6.302], [9.658, 9.838, 5.626], [4.358, 3.107, 6.606], [4.987, 6.878, 5.594], [2.139, 1.494, 8.704], [0.146, 5.078, 12.012], [1.559, 10.446, 6.634], [2.299, 0.847, 11.339], [0.732, 6.16, 6.366], [6.57, 6.749, 6.085], [5.168, 7.97, 9.321], [3.713, 6.039, 6.257], [9.44, 8.628, 7.921], [3.912, 6.239, 7.861], [6.425, 3.059, 12.858], [4.036, 9.118, 9.449], [3.117, 6.628, 11.973], [8.556, 4.02, 8.682], [9.779, 0.637, 7.87], [4.546, 1.259, 12.599], [9.857, 6.432, 12.487], [2.232, 6.563, 5.864], [0.439, 2.373, 10.353], [5.499, 5.267, 9.74], [8.937, 9.075, 12.179], [8.448, 3.124, 10.035], [10.026, 7.915, 11.798], [7.074, 5.351, 5.434], [8.817, 5.601, 9.005], [9.72, 3.786, 12.228], [9.993, 3.36, 6.197], [0.527, 5.308, 10.445], [5.492, 2.598, 10.464], [3.708, 4.437, 5.909], [0.551, 10.174, 9.845], [3.584, 1.677, 6.517], [5.628, 6.053, 15.206], [7.146, 3.866, 6.103], [3.408, 4.202, 10.746], [2.721, 8.436, 10.165], [8.424, 10.107, 9.885], [2.563, 8.124, 11.76], [5.812, 2.971, 5.872], [10.127, 3.124, 19.467], [0.782, 6.666, 24.513], [7.786, 6.666, 24.506], [4.286, 0.047, 23.035], [6.035, 2.712, 24.136], [7.785, 0.049, 23.037], [6.035, 4.182, 22.743], [9.537, 6.711, 22.55], [9.534, 2.712, 24.142], [6.464, 0.499, 18.682], [5.684, 6.435, 17.164], [2.15, 3.461, 19.943], [0.549, 9.47, 18.698], [6.036, 6.71, 22.55], [9.536, 4.183, 22.752], [4.167, 4.098, 19.228], [4.452, 2.828, 20.76], [4.353, 8.109, 20.386], [7.62, 9.386, 19.242], [7.786, 5.297, 23.033], [7.781, 3.86, 24.563], [0.681, 5.645, 20.907], [0.785, 5.299, 23.038], [7.813, 4.253, 19.005], [4.251, 5.558, 20.916], [7.655, 8.108, 20.814], [6.337, 1.81, 17.011], [2.77, 1.427, 20.189], [2.833, 2.417, 15.688], [3.609, 2.176, 18.386], [2.532, 1.463, 22.553], [2.534, 9.435, 22.752], [9.424, 1.567, 20.494], [0.786, 0.587, 20.766], [2.127, 0.239, 18.48], [0.783, 0.05, 23.038], [6.037, 1.46, 22.553], [5.97, 6.929, 20.439], [2.531, 6.714, 22.555], [7.552, 5.236, 13.825], [4.285, 5.298, 23.034], [5.97, 5.435, 19.018], [4.287, 6.664, 24.508], [6.436, 7.918, 18.515], [9.534, 9.434, 22.747], [4.286, 3.857, 24.561], [4.323, 0.326, 20.86], [6.036, 9.432, 22.746], [6.007, 1.619, 20.379], [7.772, 0.258, 20.909], [7.842, 5.553, 20.816], [0.784, 1.417, 24.513], [1.937, 6.387, 15.361], [9.443, 6.95, 20.422], [2.535, 2.711, 24.138], [9.368, 0.426, 18.802], [7.784, 9.108, 24.563], [0.782, 9.109, 24.564], [0.943, 8.215, 20.302], [2.474, 5.954, 19.077], [2.677, 7.197, 20.615], [2.534, 7.962, 24.14], [4.286, 9.106, 24.562], [0.785, 3.86, 24.566], [9.291, 7.574, 15.185], [7.785, 1.417, 24.512], [9.556, 5.561, 18.917], [4.284, 1.415, 24.507], [2.535, 4.184, 22.749], [9.534, 1.463, 22.556], [6.035, 7.96, 24.136], [9.534, 7.961, 24.136], [7.746, 2.821, 20.494], [5.984, 3.072, 18.666], [4.084, 5.094, 17.294], [3.091, 0.927, 16.714], [9.384, 1.234, 16.835], [5.958, 3.288, 15.628], [0.083, 2.206, 15.903], [9.927, 4.773, 15.16], [5.857, 4.425, 14.198], [10.29, 9.996, 16.755], [7.654, 5.582, 16.982], [7.813, 0.817, 15.959], [0.8, 4.586, 19.204], [1.578, 4.704, 12.749], [9.297, 8.339, 18.896], [4.881, 0.587, 16.419], [0.81, 8.539, 15.432], [8.554, 5.896, 15.309], [1.317, 4.674, 17.37], [2.614, 6.482, 17.099], [3.38, 9.266, 12.583], [1.394, 3.945, 15.278], [4.056, 7.644, 17.018], [8.288, 2.711, 17.64], [2.285, 10.108, 15.679], [1.343, 7.936, 17.523]]}, "structure_after_r2SCAN": {"cell_angstrom": [10.5, 10.5, 30.0], "elements": "Si Si Si Si O Si O O O O O O O O Si O Si O O O O Si Si O Si O Si Si O Si O Si O O Si O O Si Si O Si O O O Si O Si O O O O O O O O Si O O O Si O O O O O O Si O O O Si O O O O Hf Hf Hf O O Hf O Hf O Hf O O Hf O O Hf Hf O O Hf Hf O O Hf Hf O O O O Hf O O Hf O Hf O O Hf O O O O O O O Hf O O O O Hf Hf O O O O O Hf Hf O O O O O O O O Hf Hf O O O Ta Ta O O O Ta O O O Ta O O O Gd Ta O Ta O Gd O O O O", "tags": "10110101010010101001100110010000001010010001110011011111001011010101111012222222211112211112212111111122111221212121221211121121221112221212222211111111111111111111111111", "positions_angstrom": [[3.697, 0.172, 11.81], [0.029, 0.477, 6.425], [5.906, 1.855, 11.87], [1.358, 1.09, 10.063], [0.359, 4.674, 5.786], [9.544, 2.605, 11.136], [9.82, 3.483, 7.808], [9.24, 1.2, 11.86], [0.684, 6.24, 7.996], [6.837, 0.5, 11.746], [0.181, 1.954, 5.774], [3.672, 9.9, 8.077], [10.074, 7.647, 10.168], [10.15, 7.222, 5.797], [4.713, 3.82, 9.747], [7.643, 7.976, 5.875], [10.279, 6.24, 9.33], [6.54, 6.491, 7.673], [8.519, 3.264, 5.505], [4.542, 10.269, 10.469], [1.029, 8.373, 12.296], [5.299, 6.483, 8.685], [2.772, 0.63, 7.476], [4.265, 4.701, 13.201], [8.312, 10.43, 11.457], [7.267, 3.893, 7.727], [9.726, 9.904, 8.946], [3.165, 5.042, 12.085], [4.418, 3.445, 8.177], [9.18, 8.419, 6.302], [9.658, 9.838, 5.626], [4.358, 3.107, 6.606], [4.987, 6.878, 5.594], [2.139, 1.494, 8.704], [0.193, 5.064, 11.985], [1.559, 10.446, 6.634], [2.299, 0.844, 11.342], [0.732, 6.16, 6.366], [6.57, 6.749, 6.085], [5.165, 7.968, 9.327], [3.713, 6.039, 6.257], [9.44, 8.628, 7.921], [3.912, 6.239, 7.861], [6.525, 3.0, 12.777], [4.043, 9.127, 9.447], [3.095, 6.647, 11.874], [8.556, 4.02, 8.682], [9.779, 0.637, 7.87], [4.553, 1.272, 12.584], [9.929, 6.423, 12.462], [2.232, 6.563, 5.864], [0.427, 2.355, 10.35], [5.516, 5.263, 9.734], [8.937, 9.055, 12.154], [8.454, 3.136, 10.042], [10.037, 7.909, 11.787], [7.074, 5.351, 5.434], [8.817, 5.601, 9.005], [9.793, 3.76, 12.235], [9.993, 3.36, 6.197], [0.537, 5.282, 10.411], [5.495, 2.573, 10.432], [3.708, 4.437, 5.909], [0.551, 10.173, 9.839], [3.584, 1.677, 6.517], [6.122, 6.169, 15.075], [7.146, 3.866, 6.103], [3.417, 4.195, 10.707], [2.703, 8.478, 10.136], [8.421, 10.101, 9.872], [2.559, 8.148, 11.728], [5.812, 2.971, 5.872], [10.33, 3.148, 19.236], [0.923, 6.764, 24.296], [7.927, 6.763, 24.289], [4.426, 0.145, 22.818], [6.175, 2.809, 23.919], [7.926, 0.146, 22.82], [6.176, 4.28, 22.526], [9.678, 6.808, 22.333], [9.675, 2.809, 23.925], [6.584, 0.582, 18.512], [5.821, 6.538, 17.04], [2.337, 3.515, 19.679], [0.659, 9.536, 18.502], [6.177, 6.807, 22.333], [9.676, 4.28, 22.535], [4.311, 4.184, 19.041], [4.6, 2.93, 20.565], [4.454, 8.172, 20.168], [7.762, 9.473, 19.071], [7.926, 5.394, 22.816], [7.922, 3.957, 24.346], [0.858, 5.715, 20.705], [0.926, 5.396, 22.821], [7.918, 4.37, 18.796], [4.365, 5.647, 20.716], [7.791, 8.188, 20.617], [6.398, 1.855, 16.874], [2.916, 1.5, 19.994], [2.857, 2.497, 15.592], [3.847, 2.172, 18.206], [2.672, 1.56, 22.336], [2.675, 9.533, 22.535], [9.562, 1.653, 20.287], [0.924, 0.671, 20.575], [2.225, 0.323, 18.292], [0.924, 0.147, 22.822], [6.178, 1.557, 22.336], [6.083, 7.036, 20.26], [2.672, 6.811, 22.338], [7.713, 5.179, 13.527], [4.426, 5.395, 22.817], [6.06, 5.536, 18.864], [4.427, 6.762, 24.291], [6.554, 8.014, 18.35], [9.675, 9.531, 22.53], [4.426, 3.954, 24.344], [4.471, 0.428, 20.657], [6.176, 9.529, 22.529], [6.152, 1.728, 20.194], [7.913, 0.342, 20.709], [7.968, 5.642, 20.604], [0.925, 1.514, 24.296], [2.03, 6.491, 15.133], [9.576, 7.032, 20.224], [2.676, 2.808, 23.922], [9.474, 0.484, 18.626], [7.924, 9.205, 24.346], [0.922, 9.206, 24.347], [1.063, 8.272, 20.084], [2.625, 6.019, 18.848], [2.792, 7.246, 20.402], [2.674, 8.059, 23.923], [4.426, 9.204, 24.345], [0.926, 3.957, 24.349], [9.228, 7.687, 14.992], [7.926, 1.514, 24.295], [9.706, 5.625, 18.759], [4.425, 1.512, 24.29], [2.676, 4.281, 22.532], [9.675, 1.56, 22.339], [6.176, 8.057, 23.919], [9.675, 8.058, 23.919], [7.907, 2.898, 20.268], [6.127, 3.183, 18.486], [4.246, 5.181, 17.072], [3.204, 0.971, 16.542], [9.42, 1.288, 16.657], [6.133, 3.385, 15.503], [0.055, 2.227, 15.598], [9.883, 4.936, 15.116], [6.04, 4.456, 14.026], [10.377, 10.056, 16.588], [7.778, 5.652, 16.947], [7.837, 0.818, 15.83], [0.946, 4.66, 19.007], [1.644, 4.696, 12.691], [9.419, 8.411, 18.709], [4.996, 0.669, 16.148], [0.858, 8.597, 15.224], [8.454, 6.026, 15.148], [1.444, 4.773, 17.158], [2.742, 6.561, 16.865], [3.403, 9.256, 12.566], [1.344, 3.977, 15.107], [4.204, 7.713, 16.754], [8.395, 2.769, 17.471], [2.361, 10.184, 15.478], [1.477, 8.015, 17.326]]}, "run_times": ["melt and quench of 2 cells with the learned potential PET-MAD, 64 runs (170 atoms): 2,797 to 6,468 s each on 4 vCPUs (AMD EPYC, Intel Xeon).", "r²SCAN relaxation in VASP, 127 runs (170 atoms): 1,144 to 11,300 s each on 16 vCPUs (AMD EPYC, Intel Xeon).", "HSE06 single point in VASP, 4 runs (170 atoms): 1,618 to 2,633 s each on 16 vCPUs (AMD EPYC)."]}